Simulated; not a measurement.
{"material": "amorphous SiO₂/largely crystalline HfO₂ with an oxide layer of 75% Al and 25% Ac", "family": "dipole layers between amorphous silica and largely crystalline hafnia", "design": {"dopant": "Ac", "codopant": "Al", "share": 75}, "added_cations_1e14_per_cm2": {"Ac": 1.81, "Al": 5.44}, "method": "Learned potentials made this structure. NEP89 quenched the two films, and PET-MAD relaxed them, and then, with every mass set to 25 u, melted the middle of the stack at 5000 K, held it at 3200 K for 4.5 ps, cooled it to 1400 K in 9 ps and then to 100 K, and relaxed it. r²SCAN at 500 eV (PAW, Γ point, dipole correction) then relaxed it for up to 12 steps, towards 0.12 eV/Å. Atoms tagged 0 stayed where the potentials put them, and those tagged 2 moved as one body. The undoped stacks' and crystalline oxides' values were calculated beforehand in the DFT code, with the same PAW files. A threshold shift is the vacuum step of a blank, which is the same stack with a layer of HfO₂, less this stack's.", "check_against_measurements": "This method missed its check: for six elements, differences between mean shifts were 0.32 V off, where 0.25 was allowed and predicting no change gives 0.44. That supports a large change's direction, and not its size. The other quantities are unchecked. No measured shift was compared for Ac. Measured with Al alone, in other stacks: +40 mV for each 10¹⁴/cm² (Suarez-Segovia et al., IEEE Electron Device Letters), and +0.12 V for 0.56 nm of its oxide (Zheng et al., IEEE Transactions on Electron Devices, 2022).", "limits": "There is no silicon channel, gate metal or fixed charge, and the layer was put at the interface by hand. The potentials have no explicit long-range electrostatics. PET-MAD's energies favour large dipoles more than r²SCAN's do, so it probably exaggerates differences between layers. The slab's free faces can set its gap. The melt's height is fixed by an assumed volume for each oxide, which the added thickness mostly repeats.", "note": "This is one small glass. Its step scatters from glass to glass by 0.6 to 1.2 V, depending on the layer, so only the mean of many is a prediction. A state's shares are as the DFT code divides it among the atoms, and another division would give other shares.", "zero_of_the_shifts": "The blank only adds HfO₂ to HfO₂, which should shift nothing, yet its vacuum step lies 0.26 ± 0.05 V from that of the stack with no layer, for an unknown cause. So the zero of these shifts is unsure by about that much, and those from the blank were mostly more negative than the measured ones. This layer's mean shift is negative from the blank and positive from the stack with no layer, so the calculation doesn't show which way it moves a threshold.", "threshold_shift_of_all_cells_V": {"mean": -0.082, "standard_error": 0.082, "cells": 128, "mean_from_the_stack_with_no_layer": 0.183}, "r2SCAN": {"vacuum_step_hafnia_less_silica_eV": -1.286, "slab_gap_eV": 4.138, "highest_filled_state_shares": {"O": 0.94, "Si": 0.0, "Hf": 0.01, "Al": 0.04, "Ac": 0.0}, "lowest_empty_state_shares": {"O": 0.42, "Si": 0.0, "Hf": 0.57, "Al": 0.0, "Ac": 0.01}, "threshold_shift_V": -0.354, "largest_force_left_eV_per_angstrom": 0.078, "dopants": {"Ac": {"effective_coordination_number": 5.54, "oxygen_bond_angstrom": 2.559, "share_of_its_oxygens_on_Si": 0.17, "share_of_its_oxygens_on_Hf": 0.75}, "Al": {"effective_coordination_number": 3.81, "oxygen_bond_angstrom": 1.757, "share_of_its_oxygens_on_Si": 0.42, "share_of_its_oxygens_on_Hf": 0.47}}, "Si_O_Si_bridges": 43, "oxygens_on_one_Si": 10, "O_O_bonds": 0}, "HSE06_on_that_structure": {"vacuum_step_hafnia_less_silica_eV": -1.384, "slab_gap_eV": 5.247}, "structure_from_the_learned_potentials": {"cell_angstrom": [10.5, 10.5, 29.0], "elements": "O O Si O Si O Si O O O O Si O Si O O Si O O O O O O Si O O O O Si O O O Si Si Si O O Si O O Si O Si O O Si Si O O Si O Si Si O Si Si O O O O O O O O O O O Si O O Si Si O O Hf Hf O O O Hf Hf O O O O Hf Hf O Hf O Hf Hf O O O O O O O Hf Hf O O O O O O O O O Hf Hf O O O Hf Hf O O Hf O Hf O O O O Hf O Hf Hf O Hf Hf O O O O O Hf O Hf O O O Al Al O O O Al Al Ac Al O O Ac O O O O Al O O O", "tags": "00001100111011010101000000110000100001011011001110101111010001100100101011122122111212212221211121221111211112211212122221222111222112221212122111111111111111111111", "positions_angstrom": [[2.664, 7.051, 7.551], [5.564, 3.476, 8.022], [6.219, 0.589, 7.052], [2.446, 10.055, 8.962], [3.947, 4.209, 11.907], [5.794, 1.168, 10.402], [6.163, 3.412, 6.522], [1.375, 8.033, 5.518], [1.758, 9.348, 13.451], [6.608, 6.728, 10.236], [0.04, 6.976, 12.464], [8.824, 4.387, 7.34], [4.72, 5.597, 11.838], [4.093, 8.243, 16.277], [7.292, 1.156, 8.164], [0.862, 5.525, 10.471], [5.41, 6.345, 6.028], [4.035, 7.154, 9.88], [6.736, 7.254, 5.719], [0.098, 10.399, 10.05], [0.376, 8.959, 7.77], [8.032, 5.595, 8.02], [9.531, 3.603, 8.58], [0.558, 3.048, 8.602], [3.46, 4.846, 8.601], [6.916, 9.828, 6.318], [4.786, 3.051, 12.741], [8.063, 2.535, 10.42], [0.179, 8.973, 6.171], [4.008, 6.889, 5.334], [3.392, 2.081, 8.622], [5.607, 4.732, 5.704], [0.948, 4.124, 11.249], [7.649, 8.38, 6.51], [3.836, 6.4, 8.478], [9.908, 4.815, 6.199], [5.872, 1.86, 6.055], [9.487, 10.43, 11.227], [5.21, 6.528, 7.627], [1.066, 8.045, 10.149], [8.852, 2.664, 11.86], [7.77, 8.082, 8.12], [5.172, 6.959, 11.019], [9.146, 6.906, 10.127], [9.162, 8.438, 5.872], [3.307, 0.58, 8.0], [7.867, 6.813, 9.131], [9.534, 9.254, 12.281], [9.713, 1.316, 12.05], [0.934, 4.253, 6.094], [2.348, 4.185, 12.153], [4.21, 3.451, 8.886], [7.289, 1.212, 9.817], [3.106, 0.926, 11.774], [0.999, 9.371, 9.215], [5.337, 8.796, 13.639], [0.987, 2.714, 5.472], [4.297, 3.375, 10.507], [1.383, 4.032, 7.623], [1.86, 5.415, 5.46], [4.829, 0.07, 7.748], [1.142, 2.991, 10.099], [8.06, 10.43, 10.438], [2.594, 0.757, 6.545], [7.766, 3.491, 6.54], [7.729, 2.83, 12.968], [0.278, 0.039, 5.665], [2.464, 6.873, 5.931], [5.13, 8.118, 12.127], [0.528, 1.597, 7.854], [0.126, 6.924, 10.839], [1.073, 1.298, 6.324], [8.106, 9.068, 17.17], [10.483, 8.979, 17.73], [2.488, 5.145, 16.588], [2.532, 8.653, 23.245], [1.062, 8.656, 21.852], [4.918, 3.254, 20.077], [9.032, 8.664, 21.644], [2.534, 1.651, 23.244], [9.06, 8.98, 19.248], [0.229, 3.072, 20.095], [9.113, 5.056, 18.748], [1.386, 10.404, 23.666], [10.213, 2.326, 17.621], [2.533, 5.149, 23.242], [10.45, 3.402, 22.129], [6.492, 4.937, 14.186], [7.787, 5.154, 23.229], [3.831, 6.902, 23.615], [5.196, 6.903, 22.139], [6.148, 1.572, 19.398], [3.83, 10.402, 23.62], [2.553, 1.602, 17.133], [7.087, 6.575, 16.2], [4.308, 4.915, 15.994], [9.033, 1.653, 21.647], [2.84, 4.282, 18.312], [1.065, 5.152, 21.846], [5.194, 10.403, 22.142], [7.537, 5.326, 19.696], [10.37, 0.104, 19.952], [5.296, 6.807, 20.114], [7.67, 7.374, 19.083], [3.779, 8.657, 21.659], [2.503, 9.348, 18.978], [7.813, 0.338, 19.298], [5.732, 2.556, 15.276], [2.805, 7.312, 16.657], [6.308, 8.654, 21.846], [5.197, 3.402, 22.139], [4.203, 5.112, 19.496], [7.602, 3.054, 19.603], [6.31, 1.651, 21.852], [8.322, 4.158, 16.136], [10.452, 6.903, 22.128], [4.197, 8.526, 19.523], [9.083, 6.906, 23.597], [6.64, 10.401, 23.664], [7.785, 8.654, 23.231], [9.036, 5.155, 21.644], [4.276, 1.224, 15.966], [1.386, 3.403, 23.666], [9.082, 10.406, 23.607], [3.782, 1.65, 21.658], [5.005, 10.407, 20.011], [1.056, 1.747, 15.855], [5.2, 1.578, 17.732], [7.788, 1.652, 23.235], [10.448, 10.406, 22.132], [3.83, 3.399, 23.615], [6.305, 4.699, 16.194], [9.298, 1.883, 19.456], [6.31, 5.154, 21.845], [6.641, 3.407, 23.66], [1.389, 6.9, 23.66], [10.419, 7.463, 19.864], [9.081, 3.405, 23.6], [1.302, 7.606, 18.437], [3.782, 5.149, 21.659], [9.93, 4.304, 17.148], [1.064, 1.654, 21.85], [6.642, 6.905, 23.659], [6.015, 5.027, 18.36], [6.972, 7.761, 17.455], [6.274, 3.254, 13.756], [2.621, 1.371, 14.603], [5.178, 8.085, 17.6], [4.638, 7.835, 14.808], [2.875, 0.127, 13.28], [4.534, 1.695, 11.395], [8.09, 6.792, 13.888], [0.251, 8.574, 13.347], [1.082, 3.832, 15.806], [0.699, 5.99, 17.314], [2.306, 1.389, 19.473], [3.897, 9.831, 16.326], [2.943, 6.804, 19.365], [10.012, 3.856, 11.988], [6.902, 8.724, 13.911], [9.609, 9.325, 16.195], [4.62, 10.26, 13.73], [10.25, 0.349, 15.643], [9.842, 8.182, 14.864]]}, "structure_after_r2SCAN": {"cell_angstrom": [10.5, 10.5, 29.0], "elements": "O O Si O Si O Si O O O O Si O Si O O Si O O O O O O Si O O O O Si O O O Si Si Si O O Si O O Si O Si O O Si Si O O Si O Si Si O Si Si O O O O O O O O O O O Si O O Si Si O O Hf Hf O O O Hf Hf O O O O Hf Hf O Hf O Hf Hf O O O O O O O Hf Hf O O O O O O O O O Hf Hf O O O Hf Hf O O Hf O Hf O O O O Hf O Hf Hf O Hf Hf O O O O O Hf O Hf O O O Al Al O O O Al Al Ac Al O O Ac O O O O Al O O O", "tags": "00001100111011010101000000110000100001011011001110101111010001100100101011122122111212212221211121221111211112211212122221222111222112221212122111111111111111111111", "positions_angstrom": [[2.664, 7.051, 7.551], [5.564, 3.476, 8.022], [6.219, 0.589, 7.052], [2.446, 10.055, 8.962], [3.999, 4.206, 11.892], [5.874, 1.182, 10.412], [6.163, 3.412, 6.522], [1.375, 8.033, 5.518], [1.959, 9.272, 13.315], [6.642, 6.676, 10.201], [0.22, 6.902, 12.393], [8.824, 4.387, 7.34], [4.745, 5.607, 11.819], [4.372, 8.231, 16.186], [7.292, 1.156, 8.164], [0.864, 5.441, 10.383], [5.41, 6.345, 6.028], [4.061, 7.157, 9.874], [6.736, 7.254, 5.719], [0.115, 10.344, 10.042], [0.376, 8.959, 7.77], [8.032, 5.595, 8.02], [9.531, 3.603, 8.58], [0.558, 3.048, 8.602], [3.46, 4.846, 8.601], [6.916, 9.828, 6.318], [4.848, 3.065, 12.729], [8.204, 2.448, 10.386], [0.179, 8.973, 6.171], [4.008, 6.889, 5.334], [3.392, 2.081, 8.622], [5.607, 4.732, 5.704], [0.992, 4.076, 11.224], [7.649, 8.38, 6.51], [3.836, 6.4, 8.478], [9.908, 4.815, 6.199], [5.872, 1.86, 6.055], [9.527, 10.341, 11.234], [5.21, 6.528, 7.627], [1.137, 7.982, 10.075], [8.941, 2.566, 11.849], [7.77, 8.082, 8.12], [5.219, 6.948, 10.988], [9.189, 6.892, 10.111], [9.162, 8.438, 5.872], [3.307, 0.58, 8.0], [7.897, 6.808, 9.121], [9.652, 9.132, 12.247], [9.784, 1.212, 12.068], [0.934, 4.253, 6.094], [2.395, 4.178, 12.11], [4.21, 3.451, 8.886], [7.357, 1.163, 9.816], [3.165, 0.949, 11.704], [1.024, 9.342, 9.2], [5.534, 8.848, 13.539], [0.987, 2.714, 5.472], [4.353, 3.376, 10.496], [1.383, 4.032, 7.623], [1.86, 5.415, 5.46], [4.829, 0.07, 7.748], [1.164, 2.936, 10.084], [8.094, 10.36, 10.451], [2.594, 0.757, 6.545], [7.766, 3.491, 6.54], [7.78, 2.692, 12.912], [0.278, 0.039, 5.665], [2.464, 6.873, 5.931], [5.274, 8.125, 12.06], [0.528, 1.597, 7.854], [0.2, 6.869, 10.77], [1.073, 1.298, 6.324], [8.401, 9.059, 17.085], [10.785, 8.901, 17.623], [2.756, 5.141, 16.436], [2.879, 8.583, 23.127], [1.409, 8.586, 21.733], [5.252, 3.21, 19.96], [9.38, 8.594, 21.526], [2.881, 1.581, 23.126], [9.377, 8.929, 19.136], [0.565, 2.999, 19.974], [9.423, 4.987, 18.628], [1.734, 10.335, 23.547], [10.442, 2.328, 17.474], [2.88, 5.079, 23.124], [10.797, 3.333, 22.011], [6.704, 4.927, 14.036], [8.134, 5.085, 23.111], [4.178, 6.832, 23.497], [5.543, 6.834, 22.021], [6.454, 1.506, 19.282], [4.177, 10.332, 23.502], [2.789, 1.607, 17.016], [7.326, 6.611, 16.053], [4.576, 5.012, 15.83], [9.38, 1.584, 21.529], [3.18, 4.277, 18.147], [1.412, 5.082, 21.728], [5.541, 10.334, 22.024], [7.851, 5.259, 19.569], [10.695, 0.045, 19.839], [5.638, 6.74, 19.993], [7.99, 7.311, 18.944], [4.126, 8.588, 21.541], [2.835, 9.293, 18.86], [8.137, 0.292, 19.196], [5.897, 2.589, 15.231], [3.091, 7.3, 16.58], [6.656, 8.585, 21.728], [5.544, 3.333, 22.02], [4.525, 5.059, 19.361], [7.918, 2.995, 19.497], [6.658, 1.582, 21.734], [8.587, 4.208, 15.967], [10.799, 6.834, 22.01], [4.509, 8.465, 19.416], [9.431, 6.837, 23.479], [6.988, 10.332, 23.546], [8.133, 8.585, 23.112], [9.384, 5.086, 21.526], [4.482, 1.21, 15.878], [1.733, 3.334, 23.548], [9.429, 10.336, 23.489], [4.13, 1.58, 21.54], [5.362, 10.325, 19.908], [1.269, 1.733, 15.764], [5.437, 1.492, 17.661], [8.135, 1.583, 23.117], [10.795, 10.336, 22.014], [4.178, 3.329, 23.496], [6.569, 4.746, 16.063], [9.616, 1.832, 19.331], [6.658, 5.085, 21.726], [6.988, 3.337, 23.542], [1.736, 6.831, 23.542], [10.742, 7.39, 19.768], [9.428, 3.335, 23.482], [1.619, 7.556, 18.345], [4.13, 5.08, 21.54], [10.195, 4.308, 16.979], [1.412, 1.585, 21.732], [6.99, 6.836, 23.54], [6.329, 4.968, 18.219], [7.268, 7.753, 17.342], [6.38, 3.25, 13.69], [2.806, 1.329, 14.508], [5.475, 8.068, 17.485], [4.877, 7.856, 14.697], [3.019, 0.1, 13.189], [4.619, 1.697, 11.404], [8.259, 6.851, 13.704], [0.455, 8.502, 13.268], [1.35, 3.821, 15.662], [0.99, 5.965, 17.199], [2.644, 1.353, 19.372], [4.153, 9.815, 16.233], [3.259, 6.758, 19.298], [10.084, 3.773, 11.997], [7.098, 8.846, 13.78], [9.895, 9.266, 16.101], [4.784, 10.296, 13.596], [10.524, 0.286, 15.552], [10.103, 8.112, 14.792]]}, "run_times": ["melt and quench of 2 cells with the learned potential PET-MAD, 64 runs (164 atoms): 2,962 to 7,570 s each on 4 vCPUs (AMD EPYC).", "r²SCAN relaxation, 128 runs (164 atoms): 256 to 1,338 s each on 16 vCPUs (AMD EPYC, Intel Xeon).", "HSE06 single point, 4 runs (164 atoms): 573 to 1,251 s each on 16 vCPUs (AMD EPYC, Intel Xeon)."]}